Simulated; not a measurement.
{"subject": "A step of wet etching: the Si–H bond of Si(GeH₃)F₂–H, attacked in water by OH⁻, with 3 further water molecules", "context": "The cluster is a free molecule that stands for one site of SiGe, with no lattice to hold it. The etchant is met in TMAH, KOH and ammonia baths. Clusters and etchants are crossed systematically, so this needn't be a workable etch, and one step's rate isn't a film's etch rate.", "cluster_smiles": "F[Si:1](F)([GeH3])[H:2]", "etchant_smiles": "[OH-:3]", "numbered_atoms": "1 is the centre, 2 leaves it, and 3 or an atom like it attacks. Protons on N, O, S and halogens are free to move, so the names are of the starting forms.", "total_charge": -1, "method": {"search": "A learned potential (OrbMol-v2), with a correction for the solvent that we fitted to DFT, searched at random for the complexes, intermediates and saddles, with protons passing directly or by way of the other molecules. It kept only paths on which the named etchant breaks the named bond, though a water may bind the centre too, and which leave the cluster's other bonds whole. So an attack by another of the molecules, on another bond or on a capping group may be faster. Most of that search ran on a quicker network that we taught to copy the potential, which then refined the lowest. All structures are closed shells, so no path by way of radicals, or of the solid's own electrons and holes, was searched.", "structures_and_vibrations": "B3LYP-D4 in PySCF, in a C-PCM continuum of water with SMD's radii (but at least 2 Å for metals), then converged the lowest candidates, followed each saddle downhill to both its ends by relaxations in short steps, and gave the vibrations, by differences of its forces. Its basis is def2-SVP on H to F, and def2-TZVP on heavier atoms without the main groups' f functions, with diffuse functions on N, chalcogens and halogens. Every structure, vibration and energy here is from DFT or beyond. ", "energies": "Final energies are single points by PySCF, in the def2-TZVPD basis with density fitting, in SMD's continuum of water at 25 °C, with SMD18's radii for Br and I and at least 2 Å for each metal. Elements past Kr have def2's scalar-relativistic core potentials, and there is no other relativity, no spin–orbit coupling and no counterpoise correction. The second continuum is C-PCM, with 1.2 times the van der Waals radii (1.32 Å for H, and at least 2.4 Å for metals) and no surface tensions. The values in a vacuum are on the same structures. There most ions with two or more negative charges don't bind their last electrons, which only the basis holds in. CCSD(T) is a composite estimate of its basis limit in a vacuum, with ωB97M-V's solvation energy added: Hartree–Fock in quadruple zeta, MP2's correlation extrapolated from triple and quadruple zeta (both by PySCF), and Psi4's DLPNO-CCSD(T) less its local MP2 in triple zeta, with its normal cut-offs, but for a tight one on pairs and looser ones on triples. The bases are jun-cc-pV(n+d)Z for H, B to F and Al to Cl, cc-pwCVnZ for the d block, and aug-cc-pwCVnZ less its highest diffuse shell for the heavier p block, with core potentials from Cu on. The d block's outer cores and the heavier p block's d shells are correlated, and other cores are frozen. On 14 small reactions of ours, the local approximation was 0.014 eV (0.6% of their mean size) from canonical CCSD(T) on average, and at most 0.04 eV (3%), and bound every complex a little too weakly.", "charges_and_bond_orders": "Charges, Wiberg's bond orders (both in intrinsic atomic orbitals) and frontier levels are ωB97M-V's in SMD. Atoms are numbered by their lines in that point's own structure, and angles are in degrees.", "free_energies": "A free energy adds to each method's energy the zero-point and thermal terms of a rigid rotor and harmonic oscillator, with Grimme's free-rotor entropy for soft modes, at 1 mol/L. Each state is the lowest arrangement that was found for it, with no symmetry number or entropy of conformers, so values are for one bond. Changes of conformer and of hydrogen bonds, the moves of protons away from an intermediate's centre or within the reactants' and products' complexes, and a metal's uptake of water are all taken to be fast.", "barriers_and_rates": "The barrier is the largest rise in free energy along the path, from the separate reactants, their complex, or any intermediate that is reached before that rise's top. B3LYP-D4, with estimated thermal terms, judges which minima off the path are so reached. But where such a minimum seemed deep enough to raise the barrier, and its way in lay within about 30 kJ/mol of that top, ωB97M-V at 25 °C settles it for all methods. Every method's barrier is along the path that is lowest by ωB97M-V, which needn't be its own lowest. Rates are Eyring's, with no tunnelling or recrossing. The continuum is that of pure water at 25 °C at every temperature, which is a rough stand-in for a hot or concentrated bath, and its own entropy is counted in the energy. Bringing molecules together costs a gas's entropy here, so a barrier from the separate reactants probably grows too fast with temperature, by roughly 15 kJ/mol in 100 K, and these rates give no reliable activation energy."}, "known_errors": "These calculations missed their check against measurements, in every method. On 31 measured rates of molecules in water, ωB97M-V's barriers are 13 kJ/mol (17%) off on average, which is over a hundredfold in rate. It orders 49 of 53 clearly different pairs of molecules' rates rightly, but its differences are about as far off as the measured ones are large. Against 19 etch rates of Si, Ge and their compounds, each taken as one site's barrier, it's 27 kJ/mol (30%) off, and orders only 16 of 21 clear pairs rightly, so it doesn't predict selectivities. Its 22 activation energies are 30 kJ/mol (51%) too low on average. No molecule tested an oxidation, fluoride's attack on Si, or any bond of Si or Ge but Si–O, and nothing tested HfO₂, ZrO₂, a low-k film or any III–V compound but AlN. For Si–Si and Si–H bonds, ωB97M-V's barriers are 4 kJ/mol (5%) off on average against five etch rates of silicon, in baths with no oxidant. Water's own path also runs in such a bath, so a barrier above water's doesn't mean that this etchant slows the step. In our own tests, three new searches in place of the one, with an earlier and less thorough way of following them up, moved 102 barriers by 4 kJ/mol (6%) on average, 13 of them by over 10, and by at most 26. Converging and vibrating the structures again in a triple-zeta basis on every atom moved 21 smaller cases' barriers by 1.2 kJ/mol (1.4%) on average, and by at most 4. The forces leave out the grid's response. Adding it, on a finer grid, moved 34 structures' free energies by 0.3 kJ/mol on average (0.4% of a typical barrier), and by at most 3.", "separate_reactants": {"about": "The zero of every level is the cluster alone at 1 mol/L, and the etchant together with its waters at 1 mol/L, each in the continuum.", "cluster": {"centre": "Si2", "centre's_charge": 1.38, "centre's_neighbours": [{"atoms": "Si2–H5", "group": "H, which leaves", "length_ang": 1.476, "bond_order": 0.88, "charge": -0.18}, {"atoms": "Si2–F1", "group": "F", "length_ang": 1.622, "bond_order": 0.63, "charge": -0.59, "hydrogen_bonds_accepted": 0, "angle_from_the_leaving_atom": 106}, {"atoms": "Si2–F3", "group": "F", "length_ang": 1.622, "bond_order": 0.63, "charge": -0.59, "hydrogen_bonds_accepted": 0, "angle_from_the_leaving_atom": 106}, {"atoms": "Si2–Ge4", "group": "GeH₃", "length_ang": 2.385, "bond_order": 0.95, "charge": 0.19, "angle_from_the_leaving_atom": 119}], "highest_filled_eV": -10.286, "lowest_empty_eV": 1.073}, "etchant_with_its_waters": {"molecules": "OH⁻ + 3 H₂O", "highest_filled_eV": -9.85}}, "mechanism": "associative: the centre takes a new group, and the bond breaks afterwards", "lowest_path_found": [{"point": "the reactants' complex", "molecules": "GeSiH₄F₂ + OH⁻ + 3 H₂O", "free_energy_at_25_C_kJ_per_mol": {"ωB97M-V": 33.9, "PBE0-D3(BJ)": 34.8, "r²SCAN-D4": 32.2, "LC-ωPBE-D3(BJ)": 35.7, "CCSD(T)": 36.0, "ωB97M-V in C-PCM": 41.6}, "energy_without_thermal_terms_by_ωB97M-V_kJ_per_mol": -21.0, "centre": "Si2", "centre's_charge": 1.36, "centre's_neighbours": [{"atoms": "Si2–H5", "group": "H, which leaves", "length_ang": 1.472, "bond_order": 0.89, "charge": -0.17}, {"atoms": "Si2–F1", "group": "F", "length_ang": 1.625, "bond_order": 0.62, "charge": -0.59, "hydrogen_bonds_accepted": 0, "angle_from_the_leaving_atom": 106}, {"atoms": "Si2–F3", "group": "F", "length_ang": 1.622, "bond_order": 0.62, "charge": -0.58, "hydrogen_bonds_accepted": 0, "angle_from_the_leaving_atom": 107}, {"atoms": "Si2–Ge4", "group": "GeH₃", "length_ang": 2.385, "bond_order": 0.95, "charge": 0.19, "angle_from_the_leaving_atom": 120}], "imaginary_modes_counted_as_real_per_cm": ["14i"]}, {"point": "held point 1", "what": "No lower saddle was found for this part, in which Si2–O6 forms and H18 moves from O6 to O9. In its place this is the structure relaxed with Si2–O6 held apart, from which DFT falls to the bonded side when it's let go.", "force_left_on_that_bond_eV_per_ang": 0.02, "free_energy_at_25_C_kJ_per_mol": {"ωB97M-V": 37.4, "PBE0-D3(BJ)": 41.8, "r²SCAN-D4": 36.1, "LC-ωPBE-D3(BJ)": 41.8, "CCSD(T)": 45.1, "ωB97M-V in C-PCM": 36.7}, "energy_without_thermal_terms_by_ωB97M-V_kJ_per_mol": -24.5, "centre": "Si2", "centre's_charge": 1.34, "centre's_neighbours": [{"atoms": "Si2–H5", "group": "H, which leaves", "length_ang": 1.468, "bond_order": 0.88, "charge": -0.18}, {"atoms": "Si2–F1", "group": "F", "length_ang": 1.647, "bond_order": 0.58, "charge": -0.61, "hydrogen_bonds_accepted": 0, "angle_from_the_leaving_atom": 102}, {"atoms": "Si2–F3", "group": "F", "length_ang": 1.631, "bond_order": 0.61, "charge": -0.59, "hydrogen_bonds_accepted": 0, "angle_from_the_leaving_atom": 110}, {"atoms": "Si2–Ge4", "group": "GeH₃", "length_ang": 2.38, "bond_order": 0.94, "charge": 0.18, "angle_from_the_leaving_atom": 125}, {"atoms": "Si2–O6", "group": "OH₂", "length_ang": 3.369, "bond_order": 0, "charge": -0.87, "hydrogen_bonds_accepted": 0, "angle_from_the_leaving_atom": 69}]}, {"point": "intermediate 1", "what": "an adduct", "molecules": "GeSiH₅OF₂⁻ + 3 H₂O", "free_energy_at_25_C_kJ_per_mol": {"ωB97M-V": -58.9, "PBE0-D3(BJ)": -50.8, "r²SCAN-D4": -54.9, "LC-ωPBE-D3(BJ)": -54.8, "CCSD(T)": -52.3, "ωB97M-V in C-PCM": -64.4}, "energy_without_thermal_terms_by_ωB97M-V_kJ_per_mol": -133.3, "centre": "Si2", "centre's_charge": 1.36, "centre's_neighbours": [{"atoms": "Si2–H5", "group": "H, which leaves", "length_ang": 1.486, "bond_order": 0.85, "charge": -0.23}, {"atoms": "Si2–F1", "group": "F", "length_ang": 1.736, "bond_order": 0.46, "charge": -0.67, "hydrogen_bonds_accepted": 0, "angle_from_the_leaving_atom": 91}, {"atoms": "Si2–F3", "group": "F", "length_ang": 1.787, "bond_order": 0.42, "charge": -0.65, "hydrogen_bonds_accepted": 1, "angle_from_the_leaving_atom": 89}, {"atoms": "Si2–Ge4", "group": "GeH₃", "length_ang": 2.403, "bond_order": 0.88, "charge": 0.1, "angle_from_the_leaving_atom": 122}, {"atoms": "Si2–O6", "group": "OH", "length_ang": 1.699, "bond_order": 0.67, "charge": -0.88, "hydrogen_bonds_accepted": 1, "angle_from_the_leaving_atom": 118}]}, {"point": "saddle 1", "what": "Between the two ends of its descents, Si2–H5 breaks.", "unstable_mode_per_cm": "146i", "that_mode_mostly_changes": ["Si2–H5"], "free_energy_at_25_C_kJ_per_mol": {"ωB97M-V": 16.6, "PBE0-D3(BJ)": 16.2, "r²SCAN-D4": 7.2, "LC-ωPBE-D3(BJ)": 24.8, "CCSD(T)": 27.9, "ωB97M-V in C-PCM": 7.4}, "energy_without_thermal_terms_by_ωB97M-V_kJ_per_mol": -45.0, "centre": "Si2", "centre's_charge": 1.61, "centre's_neighbours": [{"atoms": "Si2–H5", "group": "H, which leaves", "length_ang": 2.739, "bond_order": 0.11, "charge": -0.54}, {"atoms": "Si2–F1", "group": "F", "length_ang": 1.635, "bond_order": 0.59, "charge": -0.61, "hydrogen_bonds_accepted": 0, "angle_from_the_leaving_atom": 175}, {"atoms": "Si2–F3", "group": "F", "length_ang": 1.622, "bond_order": 0.61, "charge": -0.59, "hydrogen_bonds_accepted": 0, "angle_from_the_leaving_atom": 77}, {"atoms": "Si2–Ge4", "group": "GeH₃", "length_ang": 2.372, "bond_order": 0.92, "charge": 0.15, "angle_from_the_leaving_atom": 73}, {"atoms": "Si2–O6", "group": "OH", "length_ang": 1.619, "bond_order": 0.82, "charge": -0.94, "hydrogen_bonds_accepted": 0, "angle_from_the_leaving_atom": 84}]}, {"point": "intermediate 2", "what": "an intermediate with the bond broken and a new group on the centre", "molecules": "GeSiH₄OF₂ + H⁻ + 3 H₂O", "free_energy_at_25_C_kJ_per_mol": {"ωB97M-V": 13.4, "PBE0-D3(BJ)": 10.2, "r²SCAN-D4": 1.7, "LC-ωPBE-D3(BJ)": 19.5, "CCSD(T)": 23.4, "ωB97M-V in C-PCM": 4.2}, "energy_without_thermal_terms_by_ωB97M-V_kJ_per_mol": -41.1, "centre": "Si2", "centre's_charge": 1.67, "centre's_neighbours": [{"atoms": "Si2–H5", "group": "H, which leaves", "length_ang": 4.661, "bond_order": 0, "charge": -0.59}, {"atoms": "Si2–F1", "group": "F", "length_ang": 1.616, "bond_order": 0.62, "charge": -0.59, "hydrogen_bonds_accepted": 0, "angle_from_the_leaving_atom": 141}, {"atoms": "Si2–F3", "group": "F", "length_ang": 1.62, "bond_order": 0.62, "charge": -0.59, "hydrogen_bonds_accepted": 0, "angle_from_the_leaving_atom": 115}, {"atoms": "Si2–Ge4", "group": "GeH₃", "length_ang": 2.376, "bond_order": 0.91, "charge": 0.15, "angle_from_the_leaving_atom": 64}, {"atoms": "Si2–O7", "group": "OH", "length_ang": 1.611, "bond_order": 0.82, "charge": -0.93, "hydrogen_bonds_accepted": 1, "angle_from_the_leaving_atom": 56}]}, {"point": "saddle 2", "what": "Between the two ends of its descents, H13 moves from O6 to O9 and H18 moves from O9 to H5.", "unstable_mode_per_cm": "985i", "that_mode_mostly_changes": ["H5–H18", "O9–H18"], "free_energy_at_25_C_kJ_per_mol": {"ωB97M-V": 13.2, "PBE0-D3(BJ)": 7.2, "r²SCAN-D4": -4.8, "LC-ωPBE-D3(BJ)": 18.1, "CCSD(T)": 23.7, "ωB97M-V in C-PCM": 4.5}, "energy_without_thermal_terms_by_ωB97M-V_kJ_per_mol": -35.3, "note": "By ωB97M-V, with the thermal terms, it lies under a neighbouring minimum, and so is no barrier from that side.", "centre": "Si2", "centre's_charge": 1.66, "centre's_neighbours": [{"atoms": "Si2–H5", "group": "H, which leaves", "length_ang": 4.575, "bond_order": 0, "charge": -0.5}, {"atoms": "Si2–F1", "group": "F", "length_ang": 1.619, "bond_order": 0.62, "charge": -0.59, "hydrogen_bonds_accepted": 0, "angle_from_the_leaving_atom": 136}, {"atoms": "Si2–F3", "group": "F", "length_ang": 1.623, "bond_order": 0.61, "charge": -0.59, "hydrogen_bonds_accepted": 0, "angle_from_the_leaving_atom": 121}, {"atoms": "Si2–Ge4", "group": "GeH₃", "length_ang": 2.377, "bond_order": 0.91, "charge": 0.14, "angle_from_the_leaving_atom": 63}, {"atoms": "Si2–O6", "group": "OH", "length_ang": 1.604, "bond_order": 0.84, "charge": -0.95, "hydrogen_bonds_accepted": 1, "angle_from_the_leaving_atom": 55}], "other_changing_bonds": [{"atoms": "H5–H18", "length_ang": 1.125, "bond_order": 0.42}, {"atoms": "O6–H13", "length_ang": 1.071, "bond_order": 0.57}, {"atoms": "O9–H13", "length_ang": 1.412, "bond_order": 0.27}, {"atoms": "O9–H18", "length_ang": 1.144, "bond_order": 0.48}]}, {"point": "the products' complex", "molecules": "GeSiH₅O₂F₂⁻ + H₂ + 2 H₂O", "free_energy_at_25_C_kJ_per_mol": {"ωB97M-V": -145.6, "PBE0-D3(BJ)": -128.1, "r²SCAN-D4": -144.5, "LC-ωPBE-D3(BJ)": -136.5, "CCSD(T)": -142.7, "ωB97M-V in C-PCM": -158.0}, "energy_without_thermal_terms_by_ωB97M-V_kJ_per_mol": -196.8, "centre": "Si2", "centre's_charge": 1.64, "centre's_neighbours": [{"atoms": "Si2–H5", "group": "H₂, which leaves", "length_ang": 4.405, "bond_order": 0, "charge": 0.0}, {"atoms": "Si2–F1", "group": "F", "length_ang": 1.757, "bond_order": 0.45, "charge": -0.67, "hydrogen_bonds_accepted": 0}, {"atoms": "Si2–F3", "group": "F", "length_ang": 1.713, "bond_order": 0.47, "charge": -0.66, "hydrogen_bonds_accepted": 0}, {"atoms": "Si2–Ge4", "group": "GeH₃", "length_ang": 2.398, "bond_order": 0.85, "charge": 0.1}, {"atoms": "Si2–O6", "group": "OH", "length_ang": 1.689, "bond_order": 0.68, "charge": -0.88, "hydrogen_bonds_accepted": 1}, {"atoms": "Si2–O8", "group": "OH", "length_ang": 1.693, "bond_order": 0.67, "charge": -0.88, "hydrogen_bonds_accepted": 1}], "imaginary_modes_counted_as_real_per_cm": ["44i", "36i"]}], "barrier": {"at_25_C_kJ_per_mol": {"ωB97M-V": 75.5, "PBE0-D3(BJ)": 67.0, "r²SCAN-D4": 62.1, "LC-ωPBE-D3(BJ)": 79.6, "CCSD(T)": 80.3, "ωB97M-V in C-PCM": 71.8}, "range_over_the_methods_kJ_per_mol": 18.2, "that_range_as_percent_of_ωB97M-V's_barrier": 24, "by_ωB97M-V_it_runs": "from intermediate 1 to saddle 1", "its_parts_by_ωB97M-V_kJ_per_mol": {"energy_in_a_vacuum": 93.4, "the_continuum": -5.1, "zero_point_energy": -13.5, "thermal_enthalpy": -2.9, "minus_T_times_entropy": 3.6}, "the_same_rise_by_the_structures'_B3LYP-D4_kJ_per_mol": 81.8}, "rates": [{"celsius": 25, "barrier_by_ωB97M-V_kJ_per_mol": 75.5, "log10_of_the_rate_per_second_with_1_mol_per_L_of_etchant": {"ωB97M-V": -0.4, "PBE0-D3(BJ)": 1.0, "r²SCAN-D4": 1.9, "LC-ωPBE-D3(BJ)": -1.2, "CCSD(T)": -1.3, "ωB97M-V in C-PCM": 0.2}}, {"celsius": 80, "barrier_by_ωB97M-V_kJ_per_mol": 76.0, "log10_of_the_rate_per_second_with_1_mol_per_L_of_etchant": {"ωB97M-V": 1.6, "PBE0-D3(BJ)": 2.9, "r²SCAN-D4": 3.6, "LC-ωPBE-D3(BJ)": 1.0, "CCSD(T)": 0.9, "ωB97M-V in C-PCM": 2.2}}], "another_path": {"mechanism": "associative: the centre takes a new group, and the bond breaks afterwards", "points": ["the reactants' complex", "held point 1", "intermediate 1", {"point": "saddle 3", "what": "Between the two ends of its descents, Si2–H5 breaks, H13 moves from O6 to O9, H16 moves from O8 to H5 and H19 moves from O9 to O8.", "unstable_mode_per_cm": "620i", "that_mode_mostly_changes": ["O8–H16", "H5–H16"], "free_energy_at_25_C_kJ_per_mol": {"ωB97M-V": 29.1, "PBE0-D3(BJ)": 21.9, "r²SCAN-D4": 5.6, "LC-ωPBE-D3(BJ)": 34.1, "CCSD(T)": 37.7, "ωB97M-V in C-PCM": 19.6}, "energy_without_thermal_terms_by_ωB97M-V_kJ_per_mol": -31.9, "centre": "Si2", "centre's_charge": 1.57, "centre's_neighbours": [{"atoms": "Si2–H5", "group": "H₂, which leaves", "length_ang": 2.03, "bond_order": 0.21, "charge": -0.29}, {"atoms": "Si2–F1", "group": "F", "length_ang": 1.639, "bond_order": 0.58, "charge": -0.59, "hydrogen_bonds_accepted": 1, "angle_from_the_leaving_atom": 82}, {"atoms": "Si2–F3", "group": "F", "length_ang": 1.658, "bond_order": 0.55, "charge": -0.62, "hydrogen_bonds_accepted": 0, "angle_from_the_leaving_atom": 174}, {"atoms": "Si2–Ge4", "group": "GeH₃", "length_ang": 2.377, "bond_order": 0.9, "charge": 0.16, "angle_from_the_leaving_atom": 76}, {"atoms": "Si2–O6", "group": "OH", "length_ang": 1.628, "bond_order": 0.8, "charge": -0.93, "hydrogen_bonds_accepted": 0, "angle_from_the_leaving_atom": 89}], "other_changing_bonds": [{"atoms": "H5–H16", "length_ang": 0.948, "bond_order": 0.54}, {"atoms": "O8–H16", "length_ang": 1.33, "bond_order": 0.34}]}, "the products' complex"], "barrier_at_25_C_kJ_per_mol": {"ωB97M-V": 88.0, "PBE0-D3(BJ)": 72.7, "r²SCAN-D4": 60.4, "LC-ωPBE-D3(BJ)": 88.9, "CCSD(T)": 90.0, "ωB97M-V in C-PCM": 83.9}}, "net_reaction": {"about": "That bond's reaction with the neutral reagent, between separate molecules in the continuum with no explicit water, each at 1 mol/L but for water, which is pure. Against eight measured equilibria, ωB97M-V's net reactions are 28 kJ/mol (109%) too favourable for the four in which HF replaces a borate's OH, and 6 (47%) off on average for the rest.", "smiles": "F[SiH](F)[GeH3] + O >> O[Si](F)(F)[GeH3] + [H][H]", "free_energy_at_25_C_kJ_per_mol": {"ωB97M-V": -95.1, "PBE0-D3(BJ)": -87.2, "r²SCAN-D4": -100.0, "LC-ωPBE-D3(BJ)": -90.8, "CCSD(T)": -93.3, "ωB97M-V in C-PCM": -102.7}, "energy_without_thermal_terms_by_ωB97M-V_kJ_per_mol": -82.9}, "other_saddles_or_held_points": {"about": "These are the structures' own B3LYP-D4 energies, with no thermal terms, above the reactants' complex. None is on the paths above.", "list": [{"between": ["intermediate 1", "an adduct"], "is_a_saddle": true, "energy_kJ_per_mol": -18.0, "changing_bonds_ang": ["O–H 1.31", "O–H 1.05", "O–H 1.48", "O–H 1.14"]}, {"between": ["the reactants' complex", "an adduct"], "is_a_saddle": false, "energy_kJ_per_mol": 2.1, "changing_bonds_ang": ["Si–O 3.37"]}]}, "starts_in_the_search": 8104, "doubts": ["Some of these results are doubtful; see the notes after them."], "series": ["Si–H, with F or GeH₃ on the centre, in which what changes is the number of GeH₃ groups on the centre", "Si(GeH₃)–H, with H or F on the centre, in which what changes is the number of F groups on the centre", "Si(GeH₃)F₂–H with each etchant"], "structures_ang": {"the separate cluster": ["F -2.198 0.396 0.421", "Si -0.675 0.909 0.205", "F -0.264 1.556 1.635", "Ge 0.748 -0.937 -0.296", "H -0.744 2.029 -0.755", "H 2.191 -0.422 -0.421", "H 0.292 -1.558 -1.626", "H 0.650 -1.973 0.837"], "the reactants' complex": ["F -0.976 -0.475 3.356", "Si -0.520 -0.321 1.804", "F -0.015 1.217 1.708", "Ge -2.442 -0.658 0.432", "H 0.669 -1.175 1.643", "O -0.165 2.055 -1.562", "O 0.398 -2.070 -1.280", "O 1.652 0.213 -1.192", "O 2.982 1.070 0.887", "H -2.793 -2.156 0.443", "H -3.606 0.152 1.029", "H -2.172 -0.200 -1.009", "H 2.237 0.235 -1.962", "H 2.470 0.733 0.073", "H -0.439 -1.879 -1.727", "H 0.883 -1.174 -1.250", "H 2.305 1.495 1.433", "H -1.007 1.605 -1.402", "H 0.539 1.332 -1.425"], "held point 1": ["F 0.693 -0.292 3.100", "Si 0.845 0.513 1.671", "F 1.672 1.812 2.208", "Ge -1.381 1.070 1.043", "H 1.735 -0.367 0.904", "O -0.701 -2.361 0.832", "O 0.469 0.166 -2.509", "O 1.306 1.735 -0.513", "O 0.583 -2.093 -1.400", "H -2.392 0.512 2.067", "H -1.528 2.605 0.999", "H -1.721 0.507 -0.346", "H 0.871 2.597 -0.603", "H 0.386 -2.806 -2.023", "H -0.468 0.351 -2.670", "H 0.975 1.191 -1.285", "H 0.491 -0.795 -2.074", "H -0.223 -2.261 -0.067", "H -1.612 -2.085 0.663"], "intermediate 1": ["F -2.413 0.469 -1.345", "Si -1.789 -0.577 -0.108", "F -1.153 -1.640 1.181", "Ge -0.030 -1.263 -1.595", "H -3.085 -1.299 -0.021", "O -1.555 0.778 0.890", "O 1.312 -0.976 2.280", "O 0.303 2.563 -0.041", "O 2.386 0.822 0.414", "H -0.581 -2.143 -2.750", "H 0.648 -0.058 -2.296", "H 1.111 -2.088 -0.947", "H -1.199 0.553 1.763", "H 1.680 -0.350 1.616", "H 1.666 1.463 0.195", "H 0.143 2.701 -0.987", "H -0.433 1.974 0.258", "H 2.533 0.328 -0.407", "H 0.456 -1.258 1.901"], "saddle 1": ["F -0.375 0.496 -3.796", "Si -0.679 0.450 -2.191", "F -2.281 0.703 -2.208", "Ge -0.061 -1.725 -1.475", "H -1.389 0.217 0.444", "O 0.132 1.750 -1.667", "O -0.328 -1.045 2.277", "O -0.042 2.178 0.917", "O 1.819 0.656 2.428", "H 0.506 -2.534 -2.668", "H -1.274 -2.477 -0.906", "H 1.034 -1.616 -0.402", "H 0.153 1.973 -0.686", "H -0.108 -1.914 1.907", "H -0.794 -0.560 1.512", "H 0.712 1.796 1.419", "H -0.675 1.380 0.825", "H 1.116 -0.042 2.398", "H 2.534 0.313 1.872"], "intermediate 2": ["F 2.914 -0.959 1.291", "Si 2.133 -0.177 0.111", "F 3.317 0.187 -0.933", "Ge 1.149 1.823 0.935", "H -2.184 0.762 -1.375", "O -0.918 -2.209 1.243", "O 1.146 -1.266 -0.549", "O -0.485 -0.556 -2.371", "O -2.377 0.140 0.993", "H 2.254 2.800 1.373", "H 0.298 2.452 -0.179", "H 0.254 1.479 2.137", "H -1.457 -1.384 1.175", "H 0.480 -0.995 -1.292", "H -0.159 -2.029 0.655", "H -1.250 0.017 -1.935", "H -0.937 -1.319 -2.765", "H -2.293 0.410 0.015", "H -1.885 0.824 1.473"], "saddle 2": ["F -1.921 -0.678 -2.511", "Si -0.904 0.403 -1.865", "F -1.026 1.655 -2.890", "Ge 1.320 -0.434 -1.903", "H 1.495 0.768 2.014", "O -1.510 0.804 -0.435", "O 0.812 -1.618 1.814", "O -1.924 -1.438 1.302", "O -0.167 2.088 1.212", "H 2.221 0.490 -1.068", "H 1.834 -0.494 -3.352", "H 1.339 -1.848 -1.297", "H -0.941 1.361 0.281", "H 1.222 -1.929 0.991", "H 1.098 -0.656 1.885", "H -0.967 -1.544 1.511", "H -1.934 -0.667 0.702", "H 0.664 1.419 1.627", "H -0.709 2.319 1.983"], "the products' complex": ["F 1.039 -1.195 -1.183", "Si -0.340 -0.289 -0.579", "F -1.682 0.587 0.028", "Ge -1.384 -0.609 -2.713", "H 3.755 1.322 -0.777", "O 0.645 1.051 -0.284", "O 0.512 1.947 2.388", "O -0.536 -1.409 0.676", "O -0.745 -0.443 3.235", "H -0.569 0.059 -3.851", "H -1.472 -2.107 -3.104", "H -2.824 -0.050 -2.840", "H -0.728 -0.827 2.324", "H 0.063 1.167 2.781", "H 3.681 0.638 -1.104", "H 0.117 -2.125 0.652", "H 0.582 1.710 1.438", "H 1.571 0.908 -0.530", "H -1.685 -0.333 3.443"], "saddle 3": ["F -0.512 1.793 -0.971", "Si 0.805 1.377 -0.090", "F 1.739 2.651 -0.594", "Ge 0.703 1.794 2.248", "H -0.472 -0.035 0.615", "O 1.693 0.184 -0.754", "O -2.150 -0.137 -2.532", "O -1.389 -1.767 -0.544", "O 1.129 -2.427 -0.709", "H -0.755 2.104 2.640", "H 1.138 0.516 2.993", "H 1.597 2.966 2.718", "H 1.459 -0.782 -0.674", "H -1.693 0.667 -2.238", "H -1.940 -0.792 -1.809", "H -0.882 -0.749 0.145", "H -2.023 -2.184 0.060", "H 1.423 -2.852 0.111", "H 0.130 -2.327 -0.616"]}, "notes_on_the_results": {"doubts": ["Another path's highest level is nearly as low, and its barrier differs by over 10 kJ/mol. Which of the two is taken is uncertain."]}, "run_times": ["search by a learned potential (OrbMol-v2) plus a model of solvation, 2 runs (11 to 19 atoms): 298 to 983 s each on 16 vCPUs (AMD EPYC, Intel Xeon).", "convergence of saddles, with the descents to their ends, by B3LYP-D4 in C-PCM water, in PySCF, 6 runs (19 atoms): 283 to 894 s each on 8 vCPUs (AMD EPYC, Intel Xeon).", "relaxation of the lowest candidates by B3LYP-D4 in C-PCM water, in PySCF, 4 runs (19 atoms): 237 to 488 s each on 8 vCPUs (AMD EPYC, Intel Xeon).", "vibrations by B3LYP-D4 in C-PCM water, in PySCF, 8 runs (19 atoms): 292 to 493 s each on 16 vCPUs (AMD EPYC, Intel Xeon).", "def2-TZVPD single points in PySCF, in four functionals in SMD water, and in ωB97M-V also in C-PCM and a vacuum, 15 runs (2 to 19 atoms): 5 to 520 s each on 4 vCPUs (AMD EPYC, Intel Xeon).", "search by a learned potential (OrbMol-v2) plus a model of solvation, 4 runs (2 to 9 atoms): 10 to 170 s each on 4 vCPUs (AMD EPYC).", "relaxation of the lowest candidates by B3LYP-D4 in C-PCM water, in PySCF, 5 runs (2 to 11 atoms): 12 to 116 s each on 4 vCPUs (AMD EPYC, Intel Xeon).", "vibrations by B3LYP-D4 in C-PCM water, in PySCF, 5 runs (2 to 11 atoms): 4 to 112 s each on 4 vCPUs (AMD EPYC)."]}